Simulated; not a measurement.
{"formula": "Zr6FeAl2H10", "space_group": "P-62c", "property": "magnetic moments under pressure", "method": {"name": "r²SCAN, from cells of slightly less and more volume with the shape and atoms relaxed, at 0 K", "program": "dft", "known_error": "In our tests of r²SCAN on three strongly magnetic metals, the net moment's fall with pressure was within 12% of the measured one in two of them, but three times too small in YFe₂, and in 29 crystals whose d ln m/d ln V was 1 or more, another meta-GGA found no magnetic order in half, and typically differed by a factor of two in the rest."}, "notes": ["The remaining notes are on the crystal's structure and ground state.", "r²SCAN can give a metal moments that are too large, or that the real one lacks, and can choose the wrong order."], "structure": {"cell": {"a": 8.115, "c": 7.104}, "sites": [["Zr", "6g", 0.2606, 0, 0], ["Zr", "6h", 0.049, 0.6235, 0.25], ["Fe", "2b", 0, 0, 0.25], ["Al", "4f", "1/3", "2/3", 0.5534], ["H", "2a", 0, 0, 0], ["H", "6g", 0.7184, 0, 0], ["H", "6h", 0.1167, 0.4089, 0.25], ["H", "6h", 0.2402, 0.1198, 0.25]], "relaxed_in": "r²SCAN", "starting_structure": "a calculated one from the Materials Cloud three-dimensional crystals database, as copied in the data set Massive Atomic Diversity"}, "values": {"log_moment_slope_with_log_volume": 1.22, "hydrostatic_bulk_modulus_GPa": 127}, "ground_state": {"method": "r²SCAN", "program": "dft", "energy_above_hull_meV_per_atom": 130, "magnetic_order": "antiferromagnetic"}, "notes_on_the_results": {"notes": ["With 2% less and more volume (steps of 0.02 in ln V), and the shape and atoms relaxed, in the same magnetic order, the pressure changes by +2.65 and −2.45 GPa, which is a bulk modulus of 127 GPa. Each 1% of volume changes a by 0.36% and c by 0.28%.", "The integral of the spin density's size, which is 0.14 μB per atom, changes by −2.44% when squeezed and by +2.43% when stretched, so d ln m/d ln V is 1.22."]}, "run_times": {"this_property": ["r²SCAN relaxation in a fixed cell, 5 runs (38 atoms, 252 k-points, spin-polarised): from 35 s (1 step) to 4.1 min (4 steps) on 16 vCPUs, summing to 9.2 min."]}}